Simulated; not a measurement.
{"formula": "CuAuZn5", "space_group": "Imma", "property": "plasma frequency and Fermi velocity", "method": {"name": "r²SCAN", "program": "The DFT code and BoltzTraP2 26.3.1", "known_error": "In our tests on 28 metals, its plasma frequencies missed the measured ones by 13% in the median and were mostly too high, most of all in the magnets Fe and FeSn, at 1.7 and 2.6 times the measured."}, "notes": ["BoltzTraP2 interpolated the bands from 1166 irreducible k-points. The sums over the Fermi surface are at 300 K, without spin–orbit coupling. The plasma frequency is Drude's, unscreened. All electrons are taken to have one mean free path λ, which isn't calculated. Correlations that make electrons heavier are left out."], "structure": {"cell": {"a": 7.722, "b": 8.094, "c": 6.67}, "sites": [["Cu", "4a", 0, 0, 0], ["Au", "4e", 0, 0.25, 0.3092], ["Zn", "4e", 0, 0.25, 0.6964], ["Zn", "8g", 0.25, 0.005, 0.25], ["Zn", "8i", 0.2054, 0.25, 0.9899]], "relaxed_in": "r²SCAN", "starting_structure": "a calculated one from the Alexandria database"}, "values": {"plasma_frequency_eV": 6.63, "rms_fermi_velocity_1e5_m_per_s": 11.0, "resistivity_times_mean_free_path_1e-16_ohm_m2": 12.8, "lowest_plasma_frequency_eV": 5.76, "highest_plasma_frequency_eV": 7.04, "resistivity_times_mean_free_path_along_best_axis_1e-16_ohm_m2": 11.5, "resistivity_times_mean_free_path_along_worst_axis_1e-16_ohm_m2": 16.1}, "ground_state": {"method": "r²SCAN", "program": "dft", "energy_above_hull_meV_per_atom": 50, "magnetic_order": "none"}, "notes_on_the_results": {"notes": ["The plasma frequency is 7.04 eV along a, 7.01 along b and 5.76 along c, with a root mean square of 6.63. On their own k-mesh, these sums have 0.21 states per eV and atom at the Fermi level.", "The resistivity times λ is 11.5 × 10⁻¹⁶ Ω m² along a, 11.7 along b and 16.1 along c, with a harmonic mean of 12.8."]}, "run_times": {"this_property": ["r²SCAN single point with band energies, 7 runs (14 atoms, 6×6×6 k-mesh): from 8 s (bands at 64 k-points) to 75 s (bands at 1,166 k-points) on 16 vCPUs, summing to 4.0 min.", "BoltzTraP2, band interpolation and Boltzmann transport, 4 runs (14 atoms, 5 bands): from 9 s (64 irreducible k-points) to 15 s (1,166 irreducible k-points) on 4 vCPUs (Intel Xeon), summing to 43 s.", "Together these used 67 vCPU-minutes."]}}